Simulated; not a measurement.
{"formula": "Ba2P2O7", "space_group": "Pnma", "property": "Raman spectrum", "method": {"name": "harmonic modes at Γ, from force constants, Born charges and Raman tensors by perturbation theory in r²SCAN, with Placzek's formula for a powder's areas at 532 nm and 300 K, off resonance", "program": "The DFT code, with our own scripts for the modes, their symmetries and their areas", "known_error": "In our tests on 40 insulators, half of 110 measured Raman lines were met within 1.4%, and nine in ten within 7%; the line of largest area was the one that is measured strongest in 8 of 10 crystals (whose spectra we took from memory), and no efficiency was set against a measured one."}, "notes": ["Strongest means of largest area. Widths aren't calculated, and a narrow line may stand taller.", "Only a few kinds of bond are examined in naming a mode's motion, so it may also stretch others.", "The remaining notes are on the crystal's structure and ground state.", "The gap in r²SCAN is typically 20 to 30% too narrow, by our tests."], "caution": "The crystal's structure or ground state is in some doubt; see the notes after the results.", "values": {"lines_allowed_by_symmetry": 66, "strongest_line_cm-1": 1043, "strongest_line_percent_of_area": 25, "strongest_line_efficiency_1e-9_per_cm_per_sr": 38, "total_efficiency_1e-9_per_cm_per_sr": 150, "lines": [{"frequency_cm-1": 49, "symmetry": "Ag", "area_percent_of_strongest": null, "kinetic_energy_and_motion": "Ba 75%, O 16%"}, {"frequency_cm-1": 63, "symmetry": "B1g", "area_percent_of_strongest": "<1", "kinetic_energy_and_motion": "Ba 71%, O 19%"}, {"frequency_cm-1": 64, "symmetry": "Ag", "area_percent_of_strongest": 7, "kinetic_energy_and_motion": "Ba 72%, O 17%"}, {"frequency_cm-1": 71, "symmetry": "B3g", "area_percent_of_strongest": 2, "kinetic_energy_and_motion": "Ba 77%, O 15%"}, {"frequency_cm-1": 80, "symmetry": "B1g", "area_percent_of_strongest": "<1", "kinetic_energy_and_motion": "Ba 66%, O 22%"}, {"frequency_cm-1": 81, "symmetry": "Ag", "area_percent_of_strongest": 10, "kinetic_energy_and_motion": "Ba 80%"}, {"frequency_cm-1": 85, "symmetry": "B2g", "area_percent_of_strongest": "<1", "kinetic_energy_and_motion": "Ba 90%"}, {"frequency_cm-1": 85, "symmetry": "B3g", "area_percent_of_strongest": 2, "kinetic_energy_and_motion": "Ba 55%, O 40%"}, {"frequency_cm-1": 92, "symmetry": "B2g", "area_percent_of_strongest": "<1", "kinetic_energy_and_motion": "Ba 65%, O 26%"}, {"frequency_cm-1": 97, "symmetry": "B2g", "area_percent_of_strongest": 4, "kinetic_energy_and_motion": "Ba 78%"}, {"frequency_cm-1": 102, "symmetry": "B3g", "area_percent_of_strongest": 4, "kinetic_energy_and_motion": "O 50%, Ba 37%"}, {"frequency_cm-1": 109, "symmetry": "Ag", "area_percent_of_strongest": 2, "kinetic_energy_and_motion": "Ba 48%, O 34%, P 18%"}, {"frequency_cm-1": 111, "symmetry": "B1g", "area_percent_of_strongest": 4, "kinetic_energy_and_motion": "O 64%, Ba 21%; turns P₂O₇ groups"}, {"frequency_cm-1": 119, "symmetry": "B2g", "area_percent_of_strongest": "<1", "kinetic_energy_and_motion": "Ba 77%, O 16%"}, {"frequency_cm-1": 120, "symmetry": "B3g", "area_percent_of_strongest": 4, "kinetic_energy_and_motion": "O 89%"}, {"frequency_cm-1": 130, "symmetry": "Ag", "area_percent_of_strongest": 9, "kinetic_energy_and_motion": "Ba 71%, O 24%"}, {"frequency_cm-1": 132, "symmetry": "B2g", "area_percent_of_strongest": "<1", "kinetic_energy_and_motion": "O 46%, Ba 33%, P 22%"}, {"frequency_cm-1": 141, "symmetry": "B1g", "area_percent_of_strongest": "<1", "kinetic_energy_and_motion": "O 63%, Ba 23%"}, {"frequency_cm-1": 150, "symmetry": "B3g", "area_percent_of_strongest": "<1", "kinetic_energy_and_motion": "O 69%, Ba 16%"}, {"frequency_cm-1": 155, "symmetry": "B1g", "area_percent_of_strongest": 2, "kinetic_energy_and_motion": "O 91%; bends P₂O₇ groups"}, {"frequency_cm-1": 155, "symmetry": "Ag", "area_percent_of_strongest": 6, "kinetic_energy_and_motion": "O 48%, Ba 28%, P 23%; shifts P₂O₇ groups"}, {"frequency_cm-1": 156, "symmetry": "B3g", "area_percent_of_strongest": "<1", "kinetic_energy_and_motion": "O 82%"}, {"frequency_cm-1": 161, "symmetry": "B1g", "area_percent_of_strongest": 6, "kinetic_energy_and_motion": "O 88%"}, {"frequency_cm-1": 165, "symmetry": "B2g", "area_percent_of_strongest": "<1", "kinetic_energy_and_motion": "O 51%, P 30%, Ba 19%; shifts P₂O₇ groups"}, {"frequency_cm-1": 178, "symmetry": "Ag", "area_percent_of_strongest": 3, "kinetic_energy_and_motion": "O 58%, Ba 22%, P 20%"}, {"frequency_cm-1": 186, "symmetry": "B1g", "area_percent_of_strongest": 10, "kinetic_energy_and_motion": "O 96%; turns P₂O₇ groups"}, {"frequency_cm-1": 192, "symmetry": "B3g", "area_percent_of_strongest": 14, "kinetic_energy_and_motion": "O 98%; bends P₂O₇ groups"}, {"frequency_cm-1": 193, "symmetry": "B2g", "area_percent_of_strongest": "<1", "kinetic_energy_and_motion": "O 53%, Ba 34%"}, {"frequency_cm-1": 208, "symmetry": "Ag", "area_percent_of_strongest": 6, "kinetic_energy_and_motion": "O 88%; bends P₂O₇ groups"}, {"frequency_cm-1": 219, "symmetry": "B2g", "area_percent_of_strongest": 9, "kinetic_energy_and_motion": "O 84%; bends P₂O₇ groups"}, {"frequency_cm-1": 312, "symmetry": "Ag", "area_percent_of_strongest": 13, "kinetic_energy_and_motion": "O 90%; bends P₂O₇ groups"}, {"frequency_cm-1": 315, "symmetry": "B3g", "area_percent_of_strongest": 12, "kinetic_energy_and_motion": "O 93%; bends P₂O₇ groups"}, {"frequency_cm-1": 317, "symmetry": "B1g", "area_percent_of_strongest": 11, "kinetic_energy_and_motion": "O 93%; bends P₂O₇ groups"}, {"frequency_cm-1": 319, "symmetry": "B2g", "area_percent_of_strongest": "<1", "kinetic_energy_and_motion": "O 87%; bends P₂O₇ groups"}, {"frequency_cm-1": 327, "symmetry": "Ag", "area_percent_of_strongest": 4, "kinetic_energy_and_motion": "O 86%; bends P₂O₇ groups"}, {"frequency_cm-1": 339, "symmetry": "B2g", "area_percent_of_strongest": 7, "kinetic_energy_and_motion": "O 80%, P 19%; bends P₂O₇ groups"}, {"frequency_cm-1": 428, "symmetry": "B1g", "area_percent_of_strongest": 3, "kinetic_energy_and_motion": "O 100%; bends P₂O₇ groups"}, {"frequency_cm-1": 429, "symmetry": "B3g", "area_percent_of_strongest": 5, "kinetic_energy_and_motion": "O 100%; bends P₂O₇ groups"}, {"frequency_cm-1": 470, "symmetry": "Ag", "area_percent_of_strongest": 16, "kinetic_energy_and_motion": "O 95%; bends P₂O₇ groups"}, {"frequency_cm-1": 471, "symmetry": "B2g", "area_percent_of_strongest": "<1", "kinetic_energy_and_motion": "O 96%; bends P₂O₇ groups"}, {"frequency_cm-1": 518, "symmetry": "B2g", "area_percent_of_strongest": "<1", "kinetic_energy_and_motion": "O 77%, P 22%; bends P₂O₇ groups"}, {"frequency_cm-1": 519, "symmetry": "B1g", "area_percent_of_strongest": 3, "kinetic_energy_and_motion": "O 75%, P 25%; bends P₂O₇ groups"}, {"frequency_cm-1": 519, "symmetry": "B3g", "area_percent_of_strongest": 3, "kinetic_energy_and_motion": "O 75%, P 25%; bends P₂O₇ groups"}, {"frequency_cm-1": 525, "symmetry": "Ag", "area_percent_of_strongest": "<1", "kinetic_energy_and_motion": "O 74%, P 26%; bends P₂O₇ groups"}, {"frequency_cm-1": 538, "symmetry": "Ag", "area_percent_of_strongest": 1, "kinetic_energy_and_motion": "O 60%, P 39%; bends P₂O₇ groups"}, {"frequency_cm-1": 554, "symmetry": "B3g", "area_percent_of_strongest": 6, "kinetic_energy_and_motion": "O 78%, P 22%; bends P₂O₇ groups"}, {"frequency_cm-1": 556, "symmetry": "B1g", "area_percent_of_strongest": 4, "kinetic_energy_and_motion": "O 78%, P 21%; bends P₂O₇ groups"}, {"frequency_cm-1": 570, "symmetry": "B2g", "area_percent_of_strongest": "<1", "kinetic_energy_and_motion": "O 65%, P 34%; bends P₂O₇ groups"}, {"frequency_cm-1": 591, "symmetry": "Ag", "area_percent_of_strongest": 3, "kinetic_energy_and_motion": "O 79%, P 21%; bends P₂O₇ groups"}, {"frequency_cm-1": 602, "symmetry": "B2g", "area_percent_of_strongest": 3, "kinetic_energy_and_motion": "O 82%, P 18%; bends P₂O₇ groups"}, {"frequency_cm-1": 739, "symmetry": "B2g", "area_percent_of_strongest": "<1", "kinetic_energy_and_motion": "O 53%, P 47%; stretches P–O symmetrically"}, {"frequency_cm-1": 741, "symmetry": "Ag", "area_percent_of_strongest": 63, "kinetic_energy_and_motion": "O 53%, P 46%; stretches P–O symmetrically"}, {"frequency_cm-1": 935, "symmetry": "Ag", "area_percent_of_strongest": 17, "kinetic_energy_and_motion": "O 77%, P 23%; stretches P–O"}, {"frequency_cm-1": 953, "symmetry": "B2g", "area_percent_of_strongest": "<1", "kinetic_energy_and_motion": "O 76%, P 24%; stretches P–O"}, {"frequency_cm-1": 986, "symmetry": "Ag", "area_percent_of_strongest": 3, "kinetic_energy_and_motion": "O 99%; stretches P–O"}, {"frequency_cm-1": 988, "symmetry": "B2g", "area_percent_of_strongest": "<1", "kinetic_energy_and_motion": "O 97%; stretches P–O"}, {"frequency_cm-1": 1042, "symmetry": "B2g", "area_percent_of_strongest": 2, "kinetic_energy_and_motion": "O 75%, P 25%; stretches P–O symmetrically"}, {"frequency_cm-1": 1043, "symmetry": "Ag", "area_percent_of_strongest": 100, "kinetic_energy_and_motion": "O 75%, P 25%; stretches P–O symmetrically"}, {"frequency_cm-1": 1071, "symmetry": "B1g", "area_percent_of_strongest": "<1", "kinetic_energy_and_motion": "O 56%, P 44%; stretches P–O antisymmetrically"}, {"frequency_cm-1": 1076, "symmetry": "B3g", "area_percent_of_strongest": 3, "kinetic_energy_and_motion": "O 55%, P 45%; stretches P–O antisymmetrically"}, {"frequency_cm-1": 1083, "symmetry": "B3g", "area_percent_of_strongest": "<1", "kinetic_energy_and_motion": "O 56%, P 44%; stretches P–O antisymmetrically"}, {"frequency_cm-1": 1085, "symmetry": "B1g", "area_percent_of_strongest": 2, "kinetic_energy_and_motion": "O 55%, P 45%; stretches P–O antisymmetrically"}, {"frequency_cm-1": 1093, "symmetry": "Ag", "area_percent_of_strongest": 3, "kinetic_energy_and_motion": "O 56%, P 44%; stretches P–O antisymmetrically"}, {"frequency_cm-1": 1101, "symmetry": "B2g", "area_percent_of_strongest": "<1", "kinetic_energy_and_motion": "O 58%, P 42%; stretches P–O antisymmetrically"}, {"frequency_cm-1": 1117, "symmetry": "Ag", "area_percent_of_strongest": 9, "kinetic_energy_and_motion": "O 57%, P 43%; stretches P–O antisymmetrically"}, {"frequency_cm-1": 1159, "symmetry": "B2g", "area_percent_of_strongest": 3, "kinetic_energy_and_motion": "O 56%, P 44%; stretches P–O antisymmetrically"}], "optical_modes_by_where_symmetry_allows_them": {"Raman": "20Ag + 13B1g + 20B2g + 13B3g", "infrared": "19B1u + 12B2u + 19B3u", "neither Raman nor infrared": "13Au"}, "mean_electronic_permittivity": 2.62}, "structure": {"cell": {"a": 9.314, "b": 5.622, "c": 13.87}, "sites": [["Ba", "4c", 0.1389, 0.25, 0.0826], ["Ba", "4c", 0.1582, 0.25, 0.7545], ["P", "4c", 0.0472, 0.25, 0.3147], ["P", "4c", 0.2814, 0.25, 0.4569], ["O", "4c", 0.1173, 0.25, 0.4213], ["O", "4c", 0.2736, 0.25, 0.5666], ["O", "4c", 0.3865, 0.25, 0.1687], ["O", "8d", 0.0963, 0.0258, 0.2623], ["O", "8d", 0.1443, 0.5266, 0.919]], "relaxed_in": "r²SCAN", "starting_structure": "a measured one from the Crystallography Open Database"}, "ground_state": {"method": "r²SCAN", "program": "dft", "energy_above_hull_meV_per_atom": 0, "magnetic_order": "none"}, "notes_on_the_results": {"notes": ["Its lines under 50 cm⁻¹ aren't counted among the strongest, in the shares or in the efficiencies. They lie close to the laser's own line, and their areas go nearly as the inverse square of an unsure frequency. As calculated, and in percent of the strongest line above 50 cm⁻¹, the area is 17 at 49 cm⁻¹.", "In the vibration at 1043 cm⁻¹, with the largest move of an atom taken as 0.1 Å, the first-order changes of length include −0.09 to +0.12 Å for P–O (1.51 to 1.62 Å long, and changing most at 1.52) and −0.08 to −0.01 Å for Ba–O (2.60 to 3.08 Å long, and changing most at 2.60).", "For the three strongest lines above 50 cm⁻¹, the sites with at least 15% of the kinetic energy are: O4 (33%) and O5 (18%) in the Ag line at 1043 cm⁻¹; P1 (25%), P2 (22%) and O1 (19%) in the Ag line at 741 cm⁻¹; O1 (41%) in the Ag line at 935 cm⁻¹. An element's sites are numbered in the structure's order.", "A separate calculation of its harmonic spectrum, by frozen waves, found no imaginary mode at its own wavevectors.", "The remaining notes are on the crystal's structure and ground state.", "Learned potentials relaxed some other structures of this formula and put them higher, and DFT didn't calculate them, so one may still be lower."]}, "run_times": {"this_property": ["r²SCAN DFPT Γ-point phonons, permittivity and Born charges with their ground state (44 atoms, 16 k-points, further k-points of its own for the field's response): 2.5 min on 16 vCPUs (AMD EPYC).", "r²SCAN DFPT Raman tensors and χ⁽²⁾ with their ground state (44 atoms, 12 k-points, 24-point k-mesh for the density and further k-points of its own for the field's response): 98 s on 16 vCPUs (AMD EPYC).", "Together these used 65 vCPU-minutes."]}}